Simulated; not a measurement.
{"formula": "TiV5Au2", "space_group": "P-4m2", "property": "relaxed structure and formation energy", "method": {"name": "r²SCAN", "program": "our DFT code", "known_error": "On magnetic metals in our tests, it missed measured formation enthalpies by 0.08 eV per atom and volumes by 2% on average. Its competing phases and elements may have used any of our builds. Put on one zero, their energies agreed within 0.13 meV per atom in nine of ten, but about one magnetic run in fifty ended in another state."}, "notes": ["A learned potential took the relaxation's first steps, and DFT finished it. No distortion of lower symmetry was looked for, except any that an order of spins or orbitals brings, so the crystal may be unstable against one.", "The values with spin–orbit coupling rest on a further run, with no atom moved and the spins started along c. All the others leave it out. In our tests on six compounds, our DFT code and VASP differed by 0.01 eV per atom on average in the coupling's effect on the formation energy.", "The hull is built from a list of measured and predicted phases of these elements, in the same method. Most of those were relaxed by a learned potential and then loosely by DFT, which in a few left the potential's cell as it was.", "In our tests the cohesive energies of 22 transition metals missed by 0.4 eV per atom on average, and a compound carries its elements' errors in proportion.", "The states at the Fermi level are averaged over about 0.1 eV.", "A label such as V1 counts that element's sites, in the structure's order.", "The formation energy is relative to ω-Ti (lower in r²SCAN than its usual form), bcc V and fcc Au.", "Our list of phases has no other structure of this formula, so none was compared.", "r²SCAN can give a metal moments that are too large, or that the real one lacks, and can choose the wrong order."], "caution": "Some of these results are doubtful; see the notes after them.", "values": {"formation_energy_eV_per_atom": -0.175, "energy_above_hull_meV_per_atom": 15, "cohesive_energy_eV_per_atom": 4.54, "band_gap_eV": 0.0, "states_at_fermi_level_per_eV_per_atom": 0.91, "unenhanced_sommerfeld_coefficient_mJ_per_K2_per_mol_of_atoms": 2.13, "density_g_per_cm3": 9.72, "volume_Å3_per_atom": 14.88, "magnetic_order": "antiferromagnetic", "kind_of_order_is_decided_in_this_method": true, "net_moment_μB_per_formula_unit": 0.0, "formation_energy_with_spin_orbit_eV_per_atom": -0.212, "band_gap_with_spin_orbit_eV": 0.0, "states_at_fermi_level_with_spin_orbit_per_eV_per_atom": 0.91, "dimensions_of_bonding": 3, "is_polar": false, "nearest_neighbours_Å": {"V–V": 2.43, "Ti–V": 2.47, "V–Au": 2.73}, "neighbours": {"Ti": "10 V (2 at 2.47 and 8 at 3.02 Å) and 4 Au at 2.74 Å", "V1": "2 Ti at 2.47 Å (180° apart), 4 Au at 2.75 Å and 8 V at 2.99 Å", "V2": "8 V (2 at 2.43 to 2.48 and 6 at 2.97 to 3.09 Å), 4 Au (1 at 2.73, 2 at 2.75 and 1 at 2.77 Å) and 2 Ti at 3.02 Å", "Au": "10 V (2 at 2.73, 6 at 2.75 and 2 at 2.77 Å) and 2 Ti at 2.74 Å [icosahedron]"}, "lowest_mixture_of_other_formulas": [{"formula": "V8Au", "space_group": "I4/mmm", "share_of_atoms": 0.703, "formation_energy_eV_per_atom": -0.066, "structure_is_by_analogy": true}, {"formula": "TiAu", "space_group": "Pmma", "share_of_atoms": 0.156, "formation_energy_eV_per_atom": -0.478, "structure_is_from": "the Materials Project"}, {"formula": "TiAu2", "space_group": "Cmcm", "share_of_atoms": 0.141, "formation_energy_eV_per_atom": -0.489, "structure_is_from": "our own calculations"}], "energy_above_that_mixture_meV_per_atom": 15}, "structure": {"cell": {"a": 4.909, "c": 4.938}, "sites": [["Ti", "1a", 0, 0, 0], ["V", "1d", 0, 0, 0.5], ["V", "4k", 0.2478, 0.5, 0.2573], ["Au", "2g", 0, 0.5, 0.7529]], "relaxed_in": "r²SCAN", "before_relaxation": {"source": "a calculated one from the Open Quantum Materials Database", "space_group": "P-4m2", "cell": {"a": 4.871, "c": 4.912}, "sites": [["Ti", "1a", 0, 0, 0], ["V", "1d", 0, 0, 0.5], ["V", "4k", 0.2476, 0.5, 0.268], ["Au", "2g", 0, 0.5, 0.7641]]}}, "notes_on_the_results": {"notes": ["In its magnetic order, a distortion strains the crystal by up to 0.3%, which is averaged out in the structure that is given."]}, "run_times": {"relaxation_and_ground_state": ["The learned potential PET-OMat, first guess at the structure, which DFT may not use (8 atoms): 9 s on 4 vCPUs (Intel Xeon).", "Our DFT code, r²SCAN single point, 13 runs: from 10 s (8 atoms, 360 k-points, light settings) to 66 s (8 atoms, 686 k-points, spin-polarised) on 4 vCPUs (AMD EPYC), summing to 6.4 min.", "Our DFT code, r²SCAN single point, 10 runs (spin-polarised): from 11 s (16 atoms, 200 k-points, light settings) to 40 s (16 atoms, 180 k-points, light settings) on 16 vCPUs (AMD EPYC), summing to 4.2 min.", "Our DFT code, r²SCAN relaxation, 5 runs (spin-polarised): from 17 s (8 atoms, 320 k-points, 5 steps) to 38 s (16 atoms, 192 k-points, 5 steps) on 16 vCPUs (AMD EPYC), summing to 2.1 min.", "Our DFT code, r²SCAN single point with band energies (8 atoms, 700 k-points, bands at 497 k-points, spin-polarised): 36 s on 16 vCPUs (AMD EPYC).", "Our DFT code, r²SCAN single point with density of states (8 atoms, 216 k-points, 1,728-point k-mesh for the density of states, spin-polarised): 29 s on 16 vCPUs (AMD EPYC).", "Our DFT code, r²SCAN+SOC single point with density of states (8 atoms, 216 k-points, 1,728-point k-mesh for the density of states): 67 s on 16 vCPUs (AMD EPYC).", "Together these used 2.7 vCPU-hours."]}}